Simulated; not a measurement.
{"formula": "K7SrGd2B15O30", "space_group": "R32", "property": "Bader charges", "method": {"name": "r²SCAN, with Bader's analysis of the density", "program": "our DFT code", "known_error": "In our tests on over 100 crystals, our DFT code's and VASP's mean charges of an element differed by 0.01 e in the median, and by about 0.3 e at most, in perchlorates, where our DFT code's match a calculation with all the electrons."}, "notes": ["Sites are numbered by element in the order of the structure's list, and are given only where an element's atoms differ by 0.05 e or more.", "A Bader charge is not an oxidation state: in a salt it's usually smaller, and in an alloy it also counts how the atoms share the space.", "Our own script averages the atoms' charges, and gives any maximum of the density on a bond between two like atoms of a non-metal or metalloid to those atoms.", "The remaining notes are on the crystal's structure and ground state.", "The gap in r²SCAN is typically 20 to 30% too narrow, by our tests.", "r²SCAN can choose the wrong magnetic order, or give one to a crystal that really has none."], "caution": "The crystal's structure or ground state is in some doubt; see the notes after the results.", "structure": {"cell": {"a": 13.175, "c": 15.469}, "sites": [["K", "3a", 0, 0, 0], ["K", "9d", 0.4867, 0, 0], ["K", "9e", 0.4651, 0, 0.5], ["Sr", "3b", 0, 0, 0.5], ["Gd", "6c", 0, 0, 0.2719], ["B", "9d", 0.746, 0, 0], ["B", "18f", 0.0799, 0.5478, 0.2829], ["B", "18f", 0.1, 0.8715, 0.1307], ["O", "18f", 0.004, 0.8136, 0.0773], ["O", "18f", 0.0055, 0.4739, 0.2182], ["O", "18f", 0.038, 0.5999, 0.339], ["O", "18f", 0.043, 0.1446, 0.622], ["O", "18f", 0.0599, 0.1653, 0.196]], "relaxed_in": "r²SCAN", "starting_structure": "a measured one from the Crystallography Open Database"}, "values": {"mean_charges_e": {"K": 0.89, "Sr": 1.68, "Gd": 2.26, "B": 2.41, "O": -1.62}, "charges_of_unlike_sites_e": {"O1": -1.64, "O2": -1.66, "O3": -1.64, "O4": -1.59, "O5": -1.58}, "mean_basin_volumes_Å3": {"K": 21.0, "Sr": 18.9, "Gd": 15.0, "B": 1.6, "O": 17.5}}, "ground_state": {"method": "r²SCAN", "program": "our DFT code", "energy_above_hull_meV_per_atom": 5, "magnetic_order": "ferromagnetic", "kind_of_order_is_decided_in_this_method": false}, "notes_on_the_results": {"notes": ["The basins leave out 4% of the cell, where the density is under 0.001 electrons per bohr³.", "The remaining notes are on the crystal's structure and ground state.", "The magnetic order is undecided, since the lowest states are too close to rank with confidence. The spins lie 7.1 Å or more apart and hardly couple, so they would be paramagnetic at all but the lowest temperatures."]}, "run_times": {"this_property": ["Our DFT code, r²SCAN single point with Bader charges (55 atoms, 54 k-points, spin-polarised): 2.7 min on 16 vCPUs (AMD EPYC)."]}}